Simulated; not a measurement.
{"formula": "CoGa2O4", "space_group": "Imma", "property": "phonon spectrum", "method": {"name": "harmonic phonons by finite displacements in r²SCAN+U", "program": "The DFT code for the forces and phonopy 4.13 for the interpolation, with our own scripts for the force constants and sums", "known_error": "In our tests of r²SCAN on magnetic insulators, mostly with a U, the highest optical frequency at Γ, without any longitudinal shift, was typically 1% from the measured one and at worst 35% (17 crystals), and the entropy, which lacks the spins' part, up to 22% too low (4)."}, "notes": ["The force constants are from frozen waves at 5 distinct wavevectors, on a superlattice that is at least 11 Å across.", "The LO–TO splitting is from Born charges and ε∞ found by perturbation theory with PBEsol+U, on the crystal as relaxed in PBEsol+U, with a U of 3.32 eV on Co, so the longitudinal modes and the highest frequency are less sure than the rest.", "The sums over the modes are given whether or not the crystal survives to each temperature, and leave out anharmonicity, thermal expansion and the spins' part.", "An instability between the calculated wavevectors could be missed, as could a weak one to a uniform strain.", "The Debye temperature is that of a Debye spectrum with the same mean frequency, and can lie far from the usual one, which rests on the sound waves.", "The dispersion's lines are in the reciprocal axes of the conventional cell, and run from Γ up to the wave that doubles the primitive cell. A point with * is interpolated, which is least sure for the lowest branches, and can make a real mode imaginary. At ζ = 0 the longitudinal modes have their shift for that direction.", "Wavevectors q are in the reciprocal axes of the conventional cell.", "The remaining notes are on the crystal's structure and ground state.", "In our tests on oxides, the gap in r²SCAN with a U missed measured ones by 0.5 eV on average, and was about as often too wide as too narrow.", "r²SCAN+U can choose the wrong magnetic order, or give one to a crystal that really has none."], "values": {"has_imaginary_modes": false, "highest_frequency_cm-1": 714, "optical_frequencies_at_gamma_cm-1": [138, 141, 151, 181, 183, 185, 204, 207, 211, 214, 216, 314, 324, 325, 331, 334, 336, 337, 348, 364, 375, 385, 399, 407, 416, 447, 456, 487, 494, 511, 534, 537, 569, 579, 600, 612, 622, 693, 714], "frequencies_at_zone_boundary_cm-1": {"q = (1/2, 0, 1/2)": [101, 103, 124, 132, 142, 169, 177, 184, 190, 193, 231, 232, 245, 256, 265, 300, 314, 341, 342, 346, 356, 358, 389, 391, 391, 419, 420, 432, 483, 497, 503, 506, 514, 520, 563, 576, 606, 615, 636, 637, 704, 710], "q = (0, 1/2, 1/2)": [107, 111, 112, 119, 132, 164, 175, 186, 211, 218, 225, 238, 253, 253, 274, 287, 291, 306, 340, 345, 365, 369, 383, 389, 402, 410, 418, 462, 480, 483, 498, 509, 510, 539, 544, 550, 589, 590, 665, 667, 700, 712], "q = (0, 0, 1)": [127, 127, 132, 138, 167, 176, 181, 187, 199, 206, 225, 234, 234, 246, 287, 288, 292, 304, 307, 334, 354, 360, 391, 416, 421, 425, 436, 464, 473, 493, 506, 512, 529, 534, 538, 542, 595, 613, 662, 664, 691, 700], "q = (1/2, 1/2, 0)": [127, 127, 140, 140, 173, 173, 185, 185, 196, 196, 227, 227, 237, 237, 290, 290, 300, 300, 334, 334, 386, 386, 395, 395, 407, 407, 450, 450, 487, 487, 512, 512, 532, 532, 561, 561, 575, 575, 670, 670, 691, 691]}, "dispersion_cm-1": {"(ζ, 0, 0)": {"ζ = 0": [0, 0, 0, 139, 141, 151, 181, 183, 193, 204, 207, 211, 214, 216, 314, 324, 325, 333, 334, 336, 337, 348, 364, 385, 399, 407, 416, 447, 456, 467, 487, 494, 511, 534, 569, 579, 600, 612, 622, 654, 693, 714], "ζ = 1/2*": [93, 116, 145, 152, 157, 160, 163, 179, 184, 196, 206, 223, 232, 269, 298, 299, 301, 336, 345, 354, 356, 360, 363, 390, 405, 408, 432, 443, 487, 492, 495, 510, 515, 520, 564, 578, 604, 616, 618, 664, 688, 709], "ζ = 1": [127, 127, 132, 138, 167, 176, 181, 187, 199, 206, 225, 234, 234, 246, 287, 288, 292, 304, 307, 334, 354, 360, 391, 416, 421, 425, 436, 464, 473, 493, 506, 512, 529, 534, 538, 542, 595, 613, 662, 664, 691, 700]}, "(0, ζ, 0)": {"ζ = 0": [0, 0, 0, 138, 141, 153, 181, 183, 185, 204, 207, 211, 214, 216, 314, 324, 325, 331, 334, 336, 346, 348, 364, 375, 399, 407, 416, 440, 456, 487, 494, 507, 511, 534, 537, 569, 579, 600, 622, 693, 697, 714], "ζ = 1/2*": [91, 115, 132, 133, 159, 166, 182, 185, 192, 194, 212, 229, 249, 274, 277, 292, 298, 313, 329, 353, 361, 367, 374, 394, 401, 405, 422, 462, 478, 501, 503, 504, 517, 532, 537, 556, 587, 590, 658, 682, 690, 709], "ζ = 1": [127, 127, 132, 138, 167, 176, 181, 187, 199, 206, 225, 234, 234, 246, 287, 288, 292, 304, 307, 334, 354, 360, 391, 416, 421, 425, 436, 464, 473, 493, 506, 512, 529, 534, 538, 542, 595, 613, 662, 664, 691, 700]}, "(0, 0, ζ)": {"ζ = 0": [0, 0, 0, 138, 141, 151, 181, 185, 186, 204, 207, 211, 215, 216, 314, 324, 325, 331, 334, 337, 338, 348, 364, 375, 385, 407, 416, 447, 456, 484, 487, 494, 511, 536, 537, 569, 600, 612, 622, 671, 703, 714], "ζ = 1/2*": [75, 77, 135, 136, 152, 153, 171, 181, 196, 202, 206, 212, 213, 251, 310, 312, 313, 319, 329, 342, 343, 356, 384, 390, 392, 405, 434, 446, 473, 486, 499, 506, 509, 535, 537, 560, 607, 618, 622, 670, 698, 713], "ζ = 1": [127, 127, 132, 138, 167, 176, 181, 187, 199, 206, 225, 234, 234, 246, 287, 288, 292, 304, 307, 334, 354, 360, 391, 416, 421, 425, 436, 464, 473, 493, 506, 512, 529, 534, 538, 542, 595, 613, 662, 664, 691, 700]}}, "density_of_states": {"bin_width_cm-1": 40, "percent_of_modes": [0, 1, 3, 8, 11, 6, 5, 7, 9, 8, 6, 5, 9, 6, 6, 2, 3, 5]}, "mean_frequency_cm-1": 372, "mean_frequency_by_element_cm-1": {"Co": 235, "Ga": 239, "O": 472}, "debye_temperature_of_the_mean_frequency_K": 713, "widest_gap_cm-1": 0, "zero_point_energy_meV_per_atom": 69.1, "vibrational_free_energy_meV_per_atom": {"50 K": 69, "100 K": 68, "200 K": 61, "298 K": 47, "600 K": -32, "1000 K": -192}, "vibrational_entropy_J_per_K_mol_atoms": {"50 K": 0.6, "100 K": 3.3, "200 K": 10.4, "298 K": 17.1, "600 K": 32.0, "1000 K": 44.2}, "isochoric_heat_capacity_J_per_K_mol_atoms": {"50 K": 1.8, "100 K": 6.5, "200 K": 14.5, "298 K": 18.8, "600 K": 23.1, "1000 K": 24.2}, "isochoric_specific_heat_at_298_K_J_per_g_K": 0.502, "mean_on_site_force_constant_N_per_m": {"Co": 228, "Ga": 291, "O": 228}, "rms_displacement_along_one_axis_at_298_K_Å": {"Co": 0.065, "Ga": 0.061, "O": 0.068}, "rms_displacement_along_one_axis_at_0_K_Å": {"Co": 0.038, "Ga": 0.035, "O": 0.051}, "rms_displacement_by_axis_at_298_K_Å": {"Co": {"a": 0.066, "b": 0.064, "c": 0.064}, "Ga": {"a": 0.064, "b": 0.059, "c": 0.059}, "O": {"a": 0.069, "b": 0.067, "c": 0.067}}}, "structure": {"cell": {"a": 5.794, "b": 5.936, "c": 8.355}, "sites": [["Co", "4c", 0.25, 0.25, 0.25], ["Ga", "4a", 0, 0, 0], ["Ga", "4e", 0, 0.25, 0.6345], ["O", "8h", 0, 0.0043, 0.235], ["O", "8i", 0.2349, 0.25, 0.9978]], "relaxed_in": "r²SCAN+U (U = 2.3 eV on Co)", "starting_structure": "a calculated one from the Alexandria database"}, "ground_state": {"method": "r²SCAN+U", "program": "dft", "energy_above_hull_meV_per_atom": 22, "magnetic_order": "antiferromagnetic"}, "notes_on_the_results": {"notes": ["The optical frequencies at Γ are without the shift of the longitudinal modes, which takes none above the highest.", "The zone's boundary is listed only where a wave doubles the cell. The softest mode there has 63% of its kinetic energy on Ga, 21% on O and 16% on Co, and moves the atoms mostly along b. Ga moves furthest.", "The spectrum has no gap wider than 6 cm⁻¹.", "The forces are those of its calculated antiferromagnetic order at 0 K.", "The remaining notes are on the crystal's structure and ground state.", "The crystal lies 22 meV per atom above another structure of this formula, one from the Materials Project in space group Fd-3m."]}, "run_times": {"this_property": ["r²SCAN+U single point, 65 runs (spin-polarised): from 18 s (28 atoms, 108 k-points) to 2.4 min (56 atoms, 54 k-points) on 16 vCPUs (AMD EPYC), summing to 95 min.", "PBEsol+U single point, 2 runs (28 atoms, 36 k-points, spin-polarised): 17 to 20 s each on 4 vCPUs (AMD EPYC).", "PBEsol+U single point (28 atoms, 150 k-points, spin-polarised): 15 s on 16 vCPUs (AMD EPYC).", "PBEsol+U search for the lowest filling of the orbitals (28 atoms, 8 k-points, spin-polarised, light settings): 1.8 min on 4 vCPUs (AMD EPYC).", "PBEsol+U relaxation (28 atoms, 36 k-points, spin-polarised, 5 steps): 14 s on 16 vCPUs (AMD EPYC).", "PBEsol+U single point with band energies, 2 runs (28 atoms, 150 k-points, spin-polarised): 14 s (bands at 4 k-points) and 33 s (bands at 72 k-points) on 16 vCPUs (AMD EPYC).", "PBEsol+U DFPT permittivity and Born charges with their ground state (28 atoms, 90 k-points, further k-points of its own for the field's response, spin-polarised): 3.8 min on 16 vCPUs (AMD EPYC).", "phonopy, phonon spectrum and thermal properties from given force constants (14 atoms): 5 s on 4 vCPUs (AMD EPYC).", "phonopy, phonon density of states from given force constants (14 atoms): 2 s on 4 vCPUs (AMD EPYC).", "phonopy, phonon dispersion from given force constants (14 atoms): 2 s on 4 vCPUs (AMD EPYC).", "Together these used 27 vCPU-hours."]}}